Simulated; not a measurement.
{"formula": "HfCo3B2", "space_group": "P6/mmm", "property": "electron–phonon coupling and superconductivity", "method": {"name": "An attempt at harmonic phonons and their coupling to the electrons by linear response in PBEsol, with spin–orbit coupling", "program": "dft", "known_error": "In our tests on 11 heavy superconductors it gave 0.4 to 3.4 times the measured transition temperatures, and typically 0.8 times."}, "notes": ["The second relaxation has no spin–orbit coupling.", "It's in PBEsol since we don't run r²SCAN's linear response with spin–orbit coupling.", "The remaining notes are on the crystal's structure and ground state.", "A real form can lie above another if it is made at high pressure or temperature. DFT can also misrank two forms, as r²SCAN puts rutile above anatase, and hcp Co above bcc.", "r²SCAN puts the magnetic metals Cr, Fe and Co too low in energy beside many of their compounds, so one that has been made can seem unstable, most of all where that element is among its competing phases."], "caution": "The crystal's structure or ground state is in some doubt; see the notes after the results.", "values": {"electron_phonon_coupling_lambda": null, "superconducting_temperature_K": null}, "structure": {"cell": {"a": 4.791, "c": 3.025}, "sites": [["Hf", "1a", 0, 0, 0], ["Co", "3g", 0.5, 0, 0.5], ["B", "2c", "1/3", "2/3", 0]], "relaxed_in": "r²SCAN", "starting_structure": "a measured one from the Crystallography Open Database"}, "ground_state": {"method": "r²SCAN", "program": "dft", "energy_above_hull_meV_per_atom": 47, "magnetic_order": "none"}, "notes_on_the_results": {"notes": ["No value is given. In PBEsol it has an imaginary harmonic phonon, of 17.6i meV at q = (0, 0, 0.5) in the reciprocal axes of the cell that is given. The crystal may distort, or be held by its atoms' own motion, or the functional may be wrong. Over the two modes of that frequency, B has 59% of the atoms' mean square displacement and Co 41%. That displacement is 59% in the plane of a and b and 41% along c. Of the mean square motion between B and its nearest neighbours (Co), nearly all is across the bonds. For the linear response, the crystal was first relaxed again in PBEsol, where its volume is 0.9% smaller.", "The remaining notes are on the crystal's structure and ground state.", "Another structure of this formula, one from the Materials Project in space group R-3m, lies 15 meV per atom below the crystal."]}, "run_times": {"this_property": ["PBEsol single point, 2 runs (6 atoms): 5 s (200 k-points) and 8 s (1,936 k-points) on 4 vCPUs (AMD EPYC).", "PBEsol relaxation (6 atoms, 768 k-points, 6 steps): 7 s on 4 vCPUs (AMD EPYC).", "PBEsol+SOC DFPT electron–phonon coupling with its ground state, Boltzmann resistivity and Eliashberg equations, stopped early after an imaginary phonon (6 atoms, 972 k-points, 36-point q-mesh): 7.9 min on 60 vCPUs (Intel Xeon).", "Together these used 8.0 vCPU-hours."]}}